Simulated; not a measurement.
{"formula": "LiGdF4", "space_group": "I4_1/a", "property": "relaxed structure and ground state", "method": {"name": "PBE", "program": "dft", "in_general": "The crystal is relaxed with density functional theory in a plane-wave PAW code, using PBE, a GGA functional, with spin. DFT starts from a learned potential's guess (PET-MAD or PET-OMat) where that lies near the starting structure, and from the starting structure too where the guess goes far. A few collinear magnetic orders are tried wherever a moment survives, and the relaxation keeps the starting symmetry unless such an order lowers it. All this is at 0 K, for perfectly ordered crystals, without zero-point energy, spin–orbit coupling, a Hubbard U or long-range dispersion forces."}, "structure": {"origin_choice": 2, "cell": {"a": 5.281, "c": 11.058}, "sites": [["Li", "4a", 0, 0.25, 0.125], ["Gd", "4b", 0, 0.25, 0.625], ["F", "16f", 0.1625, 0.0301, 0.7949]], "relaxed_in": "PBE", "starting_structure": "a calculated one, made by putting other elements into a structure from the Materials Project or the Crystallography Open Database and relaxing it with the learned potential PET-OMat", "before_relaxation": {"space_group": "I4_1/a", "origin_choice": 2, "cell": {"a": 5.285, "c": 11.048}, "sites": [["Li", "4a", 0, 0.25, 0.125], ["Gd", "4b", 0, 0.25, 0.625], ["F", "16f", 0.1624, 0.0298, 0.7948]]}}, "values": {"volume_Å3_per_atom": 12.85, "density_g_per_cm3": 5.17, "formation_energy_eV_per_atom": -3.707, "band_gap_eV": 4.73, "least_direct_gap_eV": 4.73, "magnetic_order": "antiferromagnetic", "net_spin_moment_μB_per_formula_unit": 0.0, "largest_atomic_spin_moment_μB": 6.83}, "notes_on_the_results": {"notes": ["Relaxed LiGdF₄: space group I4_1/a, 12 atoms in the primitive cell, 12.85 Å³ per atom, 5.17 g/cm³", "Neighbours: Li has 4 F at 1.93 Å [LiF₄ tetrahedron, angles 102 to 125°]. Gd has 8 F (4 at 2.30 and 4 at 2.37 Å) [GdF₈ triangular dodecahedron]. F has 1 Li at 1.93 Å and 2 Gd at 2.30 and 2.37 Å. The shortest Li–Gd distance is 3.73 Å, Li–Li 3.82 Å and Gd–Gd 3.82 Å.", "Formation energy: −3.707 eV per atom, from bcc Li (space group Im-3m), hcp Gd (space group P6_3/mmc, antiferromagnetic in PBE, unlike the real metal) and F₂ molecules.", "Magnetism: antiferromagnetic, with no net moment. Spins are opposed in all of the Gd–Gd pairs at 3.82 Å and in none at 5.28 Å. The spins form alternating (001) layers, 2.8 Å apart. The moments within atomic spheres, whose radii are about 0.4 of each atom's shortest bond and so grow with it, are Gd ±6.83 μB.", "This is the lowest state found from six collinear starts. On the structure relaxed from parallel spins, rougher runs with fewer k-points give the states these energies in meV per Gd, by the share of Gd–Gd pairs that are opposed: this order (all at 3.82 Å and none at 5.28 Å), −0.6; 3/4 at 3.82 Å and half at 5.28 Å, −0.4; half at 3.82 Å and none at 5.28 Å, −0.3; half at 3.82 Å and all at 5.28 Å, −0.3; parallel, 0. With the full k-points, and relaxed only where that promised a gain, this state lies 0.6 meV per Gd below parallel spins. This order promised next to none, so its structure is the one to which the parallel start relaxed. The list leaves out further states, from −0.1 up.", "Band gap (PBE): 4.73 eV, direct, at a point near k = (0.24, 0.28, 1). The conduction bands are as low at the zone-boundary point k = (0.5, 0.5, 0), to within 0.01 eV. Here k is in the reciprocal axes of the conventional cell."]}, "run_times": {"this_calculation": ["PBE single point, 10 runs (spin-polarised): from 4 s (12 atoms, 36 k-points, light settings) to 16 s (12 atoms, 245 k-points) on 4 vCPUs, summing to 91 s.", "PBE relaxation (12 atoms, 75 k-points, spin-polarised, 6 steps): 15 s on 4 vCPUs (Intel Xeon).", "PBE single point with band energies (12 atoms, 245 k-points, bands at 82 k-points, spin-polarised): 11 s on 16 vCPUs (AMD EPYC).", "PBE single point with band energies (12 atoms, 245 k-points, bands at 26 k-points, spin-polarised): 41 s on 4 vCPUs (Intel Xeon).", "Together these used 13 vCPU-minutes."]}}